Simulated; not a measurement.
{"formula": "Sr3RhTi2O9", "space_group": "P4/mmm", "property": "plasma frequency and Fermi velocity", "method": {"name": "r²SCAN", "program": "The DFT code and BoltzTraP2 26.3.1", "known_error": "In our tests on 28 metals, its plasma frequencies missed the measured ones by 13% in the median and were mostly too high, most of all in the magnets Fe and FeSn, at 1.7 and 2.6 times the measured."}, "notes": ["BoltzTraP2 interpolated the bands from 300 irreducible k-points. The sums over the Fermi surface are at 300 K, without spin–orbit coupling. The plasma frequency is Drude's, unscreened. All electrons are taken to have one mean free path λ, which isn't calculated. Correlations that make electrons heavier are left out.", "These are the figures of the magnetic order that is given, and can change much with that order.", "The remaining notes are on the crystal's structure and ground state.", "Without a U, r²SCAN can turn an insulating oxide or halide with moments into a metal.", "r²SCAN can give a metal moments that are too large, or that the real one lacks, and can choose the wrong order."], "caution": "Some of these results are doubtful; see the notes after them.", "structure": {"cell": {"a": 3.913, "c": 11.739}, "sites": [["Sr", "1a", 0, 0, 0], ["Sr", "2g", 0, 0, 0.3315], ["Rh", "1d", 0.5, 0.5, 0.5], ["Ti", "2h", 0.5, 0.5, 0.166], ["O", "1c", 0.5, 0.5, 0], ["O", "2e", 0, 0.5, 0.5], ["O", "2h", 0.5, 0.5, 0.3307], ["O", "4i", 0, 0.5, 0.1653]], "relaxed_in": "r²SCAN", "starting_structure": "a calculated one, made by putting other elements into a structure from the Materials Project or the Crystallography Open Database and relaxing it with the learned potential PET-OMat"}, "values": {"plasma_frequency_eV": 2.07, "rms_fermi_velocity_1e5_m_per_s": 3.82, "resistivity_times_mean_free_path_1e-16_ohm_m2": 45.7, "lowest_plasma_frequency_eV": 0.04, "highest_plasma_frequency_eV": 2.54, "resistivity_times_mean_free_path_along_best_axis_1e-16_ohm_m2": 30.5, "resistivity_times_mean_free_path_along_worst_axis_1e-16_ohm_m2": null, "spin_polarisation_of_current_percent": -58}, "ground_state": {"method": "r²SCAN", "program": "dft", "energy_above_hull_meV_per_atom": 20, "magnetic_order": "ferromagnetic", "kind_of_order_is_decided_in_this_method": false}, "notes_on_the_results": {"notes": ["The plasma frequency is 2.54 eV in the ab plane and 0.04 along c, with a root mean square of 2.07.", "The resistivity times λ is 30.5 × 10⁻¹⁶ Ω m² in the ab plane and over 100000 along c, with a harmonic mean of 45.7. A product of over 999 isn't given as a value, since it is only rough, and the k-mesh's noise can make it far too low.", "The mean plasma frequency is 0.95 eV for the majority spin and 1.84 eV for the minority spin, which add in squares. In these sums the two spins have 0.01 and 0.13 states per eV and atom, with root-mean-square velocities of 7.67 and 3.49 × 10⁵ m/s. With one relaxation time, the current's spin polarisation is 58%, in favour of the minority spin.", "A plasma frequency under 0.2 eV may be mostly the k-mesh's noise.", "The remaining notes are on the crystal's structure and ground state.", "Another structure of this formula, one from Alexandria in space group P-3m1, lies 20 meV per atom below the crystal.", "The magnetic order is undecided, since the lowest states are too close to rank with confidence.", "The ground state leaves out spin–orbit coupling, which is strong on Rh, and can change or remove the moments, and with them the order and any gap."]}, "run_times": {"this_property": ["r²SCAN single point with band energies, 5 runs (15 atoms, 648 k-points, spin-polarised): from 10 s (bands at 56 k-points) to 38 s (bands at 320 k-points) on 16 vCPUs (AMD EPYC), summing to 2.0 min.", "BoltzTraP2, band interpolation and Boltzmann transport, 3 runs (15 atoms, 8 bands): from 4 s (56 irreducible k-points) to 5 s (300 irreducible k-points) on 4 vCPUs (AMD EPYC), summing to 14 s.", "Together these used 33 vCPU-minutes."]}}